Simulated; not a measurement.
{"formula": "Cu2HfS3", "space_group": "P2_1/m", "property": "refractive index and optical absorption", "method": {"name": "r²SCAN by independent particles, moved to HSE06's gap, without excitons, local fields, phonons or spin–orbit coupling", "program": "dft", "known_error": "In our tests on 54 crystals with direct gaps over 1.2 eV, it missed the refractive index measured below the gap by 3% on average, while Abbe numbers were about a quarter too high, and absorption near the edge was often only half the measured."}, "notes": ["The onsets share the error of HSE06's gap. In our tests on nine compounds of Cu with an early transition metal, HSE06 was usually too wide, by 0.3 eV on average, and in two such oxides of Ag it was within 0.25.", "The remaining notes are on the crystal's structure and ground state.", "r²SCAN puts Cu's and Ag's filled d levels too high, so such a compound's gap is typically 0.6 to 1.1 eV too narrow, and can close."], "caution": "Some of these results are doubtful; see the notes after them.", "values": {"refractive_index_at_long_wavelengths": 2.88, "electronic_permittivity": 8.32, "refractive_index_at_589_nm": 3.28, "refractive_index_at_589_nm_by_polarisation": {"along b": 3.25, "at 9° from c": 3.27, "nearly perpendicular to the bc plane": 3.32}, "birefringence_at_long_wavelengths": 0.046, "birefringence_at_589_nm": 0.064, "abbe_number": null, "onset_of_direct_absorption_at_1_per_μm_eV": 1.64, "onset_above_band_gap_eV": 0.24, "onset_of_direct_absorption_at_10_per_μm_eV": 2.61, "direct_absorption_at_589_nm_per_μm": 4.7, "efficiency_of_an_ideal_solar_cell_0.5_μm_thick_by_direct_absorption_percent": 25.2}, "structure": {"cell": {"a": 6.153, "b": 3.68, "c": 10.117, "beta": 94.22}, "sites": [["Cu", "2e", 0.0537, 0.25, 0.413], ["Cu", "2e", 0.6433, 0.25, 0.2571], ["Hf", "2e", 0.9876, 0.25, 0.8285], ["S", "2e", 0.2062, 0.25, 0.627], ["S", "2e", 0.2773, 0.25, 0.2483], ["S", "2e", 0.7803, 0.25, 0.0539]], "relaxed_in": "r²SCAN", "starting_structure": "a guess, made by putting other elements into another crystal's structure, and relaxing or resizing it with learned potentials"}, "ground_state": {"method": "r²SCAN", "program": "dft", "energy_above_hull_meV_per_atom": 0, "magnetic_order": "none"}, "notes_on_the_results": {"notes": ["Every transition is moved up by 0.69 eV, which makes the least direct gap 1.50 eV, as in HSE06. The band gap in HSE06 is 1.40 eV, and without phonons nothing is absorbed between the two.", "The transition across r²SCAN's least direct gap, at Γ, is forbidden or nearly so: its Kane energy 2|p|²/m is under 0.01 eV. The first transition at that point whose mean Kane energy is 1 eV or more lies 1.34 eV higher.", "Some polarisation reaches 1 per μm at 1.60 eV, and at 1.96 eV all of them do, a spread of 0.36 eV. The first polarisation lies along b and the last at 20° from c, 90° apart.", "Up to 8 eV, the mean ε₂, smoothed, has peaks of 9.1 at 3.2 eV and 8.3 at 4.8 eV.", "Light of 589 nm lies above the direct gap, so the index there is the real part of a complex one, which we haven't tested and which can change fast with the wavelength. The mean index rises by 0.2142 from 656 to 486 nm, for an Abbe number of 10.7, which doesn't count, since the crystal absorbs at or near those wavelengths.", "Sunlight (AM1.5G) offers 32.7 mA/cm² above the band gap of 1.40 eV, of which a film 500 nm thick on a mirror, with no reflection at its front, absorbs 24.8 by direct transitions. With only the radiative loss of a perfect absorber with that gap, a film's efficiency would be 25.2%."]}, "run_times": {"this_property": ["HSE06 single point with band energies (12 atoms, 72 k-points, bands at 3 k-points): 48 s on 16 vCPUs (AMD EPYC).", "r²SCAN single point with independent-particle optics, 2 runs (12 atoms, 144 k-points): 42 s (1 k-point for the optics, 28 empty bands) and 11 min (55 empty bands) on 4 vCPUs (AMD EPYC).", "Together these used 61 vCPU-minutes."]}}